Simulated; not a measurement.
{"formula": "Sc4Ni2IrCu", "space_group": "R-3m", "property": "optical response and colour of a metal", "method": {"name": "r²SCAN", "program": "dft", "known_error": "In our tests on 21 metals, its reflectance near 633 nm missed the measured one by 4 percentage points in the median, but by 19 to 28 in copper, TiN and AuAl₂, and in an earlier test by 38 in VN."}, "notes": ["The spectrum is that of independent particles, without local fields or spin–orbit coupling. The free electrons' damping isn't calculated, but taken as 0.1 eV. The transitions between bands are smeared by 0.1 eV, and their lifetimes, which would smooth peaks and dips, are left out.", "A reflectance is a flat surface's at normal incidence, and the colour is that of its mirror reflection in daylight. They and ε are means over polarisations. The film is free-standing and has that mean ε, and the sunlight is AM1.5G. The sphere is far smaller than the wavelength, and a value for a range is a mean over photon energy. The dip is the lowest clear local minimum from 390 to 750 nm, and its place is only rough.", "The lowest plasmon is taken as the first energy at which ε₁ rises through zero with an ε₂ under 2, or under 5 if that zero is sharp. The strongest peak of energy loss can lie far higher. Over 8 eV ε₁ often grazes zero, so the plasmon can be many eV wide, and another zero could have counted. Its energy hasn't been tested against measurement."], "structure": {"cell": {"a": 4.504, "c": 22.176}, "sites": [["Sc", "6c", 0, 0, 0.1241], ["Sc", "6c", 0, 0, 0.3747], ["Ni", "6c", 0, 0, 0.2516], ["Ir", "3a", 0, 0, 0], ["Cu", "3b", 0, 0, 0.5]], "relaxed_in": "r²SCAN", "starting_structure": "a calculated one from the Alexandria database"}, "values": {"unscreened_plasma_energy_of_free_electrons_eV": 4.78, "polarisation_of_plasmon_and_onset": "none, as they are those of the mean ε", "lowest_plasmon_eV": 13.29, "interband_onset_eV": null, "reflectance_percent": {"450 nm": 37, "550 nm": 37, "633 nm": 48, "650 nm": 50}, "permittivity_at_633_nm": {"ε1": -2.7, "ε2": 8.8}, "dip_in_reflectance": {"wavelength_nm": 400, "reflectance_percent": 31}, "interband_ε2": {"0.5 eV": 88, "0.75 eV": 43, "1 eV": 27, "1.25 eV": 14, "1.5 eV": 10, "2 eV": 8.4, "3 eV": 7.5, "5 eV": 9.5}, "plasmonic_quality_−ε1/ε2_at_633_nm": 0.3, "colour_CIELAB": {"L*": 69, "a*": 6, "b*": 4, "C*": 7}, "sunlight_absorbed_by_an_opaque_piece_percent": 42, "daylight_through_a_10_nm_film_percent": 45, "width_of_hyperbolic_range_eV": 0.0, "absorption_of_a_small_sphere_in_water_um2_per_um3": {"400 to 700 nm": 22, "700 to 1350 nm": 7.6}, "mean_interband_ε2_from_800_to_2500_nm": 31}, "ground_state": {"method": "r²SCAN", "program": "dft", "energy_above_hull_meV_per_atom": 2, "magnetic_order": "none"}, "notes_on_the_results": {"notes": ["The mean ε₁ first rises through zero at 2.16 eV, but with an ε₂ of 8.4 that is too damped to count as a plasmon. The lowest zero that is sharp, or has little loss, is the plasmon at 13.29 eV.", "Up to 8 eV, the mean ε₂ of the transitions between bands has a local peak of 16 at 3.8 eV. It is already over 1 at 0.3 eV, the lowest energy that is looked at, so no onset is given. A clear window, in which it stays under 1 just above the plasmon, is looked for only where the plasmon lies under 5 eV.", "Between 0.5 and 5 eV, a small sphere of it in water absorbs with its most prominent peak at 2.86 eV, where its cross-section for each volume is 24 μm² per μm³ and ε is 2.5 + 7.9i. By 5 eV that cross-section has risen further, to 53. The sphere's plasmon needs ε₁ near −3.5 and a small ε₂.", "From 4.11 eV to 4.18 eV, ε₁ is negative for one polarisation and positive for another. But to count as hyperbolic it has to be larger in size than ε₂ in both, and no such range is 0.05 eV wide. Within that stretch it comes nearest at 4.14 eV, where ε is 0.44 + 14i across c and −0.40 + 14i along c."]}, "run_times": {"this_property": ["r²SCAN single point with independent-particle optics (8 atoms, 500 k-points, 75 empty bands, k·p interpolation between the k-points): 33 min on 4 vCPUs (AMD EPYC)."]}}